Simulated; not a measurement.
{"formula": "BaSrMgSbAs", "space_group": "Cmc2_1", "property": "large polarons", "method": {"name": "r²SCAN+rVV10, by Fröhlich's model and Feynman's solution of it, from the band masses, the Born charges and the vibrations at Γ, with the response to a field in r²SCAN", "program": "dft", "known_error": "In our tests on six simple semiconductors and halides, the electrons' coupling lay within 20% of the value that follows from measurements in five (listed by Devreese, arXiv:cond-mat/0004497) and was half of it in CuCl (whose measured phonon we took from memory), and holes, edges of d or f bands and compounds of Pb, Bi or Po weren't tested."}, "notes": ["Spin–orbit coupling is left out. Where an edge is made of the levels of Sb or As, other than s levels, it can change that carrier's mass severalfold, and the other values change with the mass.", "Masses are in electron masses, at the polar phonons' energy from each band edge, and α is the Fröhlich coupling. The model leaves out short-range forces, which can trap a carrier whatever its α.", "Here k is in the reciprocal vectors of the cell that is given.", "The remaining notes are on the crystal's structure and ground state.", "Without spin–orbit coupling, a narrow gap in r²SCAN+rVV10 of a compound of Sb, Te, Hg or Tl can be too wide as well as too narrow."], "caution": "Some of these results are doubtful; see the notes after them.", "structure": {"cell": {"a": 4.587, "b": 16.967, "c": 8.522}, "sites": [["Ba", "4a", 0, 0.0499, 0], ["Sr", "4a", 0, 0.2108, 0.3582], ["Mg", "4a", 0, 0.4008, 0.1473], ["Sb", "4a", 0, 0.4358, 0.8065], ["As", "4a", 0, 0.1755, 0.7173]], "relaxed_in": "r²SCAN+rVV10", "starting_structure": "a calculated one from the Open Quantum Materials Database"}, "values": {"electron_frohlich_coupling": null, "electron_polaron_binding_meV": null, "electron_polaron_mass_m_e": null, "hole_frohlich_coupling": 1.04, "hole_polaron_binding_meV": 23, "hole_polaron_mass_m_e": 0.6, "mean_longitudinal_polar_phonon_meV": 22}, "ground_state": {"method": "r²SCAN+rVV10", "program": "dft", "energy_above_hull_meV_per_atom": 50, "magnetic_order": "none"}, "notes_on_the_results": {"notes": ["ε∞ is 8.41 and ε₀ is 14.7, and 1/ε∞ − 1/ε₀, as a mean over directions, is 0.0511. The longitudinal polar modes that screen most lie between 16 and 32 meV.", "Electrons, at the zone-boundary point k = (0, 1, 0): the conductivity mass is 0.42, and α uses ⟨√m⟩² = 0.51. Summed over the polar modes, α is 0.93, and with a mean phonon of 22 meV the length √(ħ/2mω) is 18.5 Å. The polaron is bound by 20.5 meV, and its mass is 0.52. With the band's anisotropy, the coupling is taken to add to the polaron's mass as α = 1.12 would in a round band. By direction and band, the masses run from about 0.20 to 0.97 or more, so one mass stands for them only roughly. None of these numbers for the electrons counts as a value, since in r²SCAN+rVV10 another valley at Γ, or a flat stretch of the band, lies within 0.05 eV of their edge, and the model leaves that out.", "Holes, at Γ: the conductivity mass is 0.47, and α uses ⟨√m⟩² = 0.63. Summed over the polar modes, α is 1.04, and with a mean phonon of 22 meV the length √(ħ/2mω) is 16.7 Å. The polaron is bound by 22.8 meV, and its mass is 0.60. With the band's anisotropy, the coupling is taken to add to the polaron's mass as α = 1.42 would in a round band. By direction and band, the masses run from about 0.19 to 1.6 or more, so one mass stands for them only roughly.", "With so narrow a calculated gap, ε∞ and a light band's mass can be far off, and the polarons' values with them."]}, "run_times": {"this_property": ["r²SCAN+rVV10 finite-difference Γ-point phonons with their ground state (10 atoms, 80 k-points): 89 s on 16 vCPUs (AMD EPYC).", "r²SCAN DFPT permittivity and Born charges with their ground state (10 atoms, 80 k-points, further k-points of its own for the field's response): 59 s on 16 vCPUs (AMD EPYC).", "r²SCAN+rVV10 single point with band energies, 2 runs (10 atoms, 45 k-points, bands at 56 k-points): 10 to 13 s each on 16 vCPUs (Intel Xeon).", "r²SCAN+rVV10 single point with band energies, 2 runs (10 atoms, 45 k-points, bands at 4 k-points): 9 s each on 4 vCPUs (AMD EPYC).", "Together these used 47 vCPU-minutes."]}}